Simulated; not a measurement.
{"layers_of": "CH2CHCH2", "formula": "C3H5", "series": "Only the coverage changes.", "face": "Ru(0001)", "about": "Part of a network of reactions for the thermal atomic layer deposition of Ru on itself. The slab was cut from the crystal at rev-vdW-DF2's lattice (a = 2.711, c = 4.276 Å), and is 6.4 Å thick, with its lowest 50% of atoms held. In rev-vdW-DF2's tests of this slab with Cl, CO and an adatom, a finer k-mesh than the energies' moved an energy of adsorption by up to 0.01 eV (0.5%), a wider cell (where the site was the same) by 0.01 eV (0.6%), and more held layers by 0.07 eV (3.3%), where the percentages are of those energies' mean size.", "method": "Plane-wave PAW DFT in our DFT code. rev-vdW-DF2 made the structures and vibrations, from starts that learned potentials proposed, and r²SCAN+rVV10, optB88-vdW and RPBE are single points on those structures. optB88-vdW is close kin to rev-vdW-DF2, so their agreement shows little. RPBE has no dispersion, so it binds large fragments too weakly, to the slab and to each other. A star marks what is adsorbed. Energies are electronic, with no zero-point energy unless they say so. PET-MAD ran with D3 dispersion. The slab is Ru64, with its lowest 32 atoms held, in a cell of 1.02 nm² by 25 Å, with a dipole correction. Its k-mesh is 2×2 shifted for structures and 3×3 shifted for energies, which are extrapolated from a Gaussian smearing of 0.2 eV. Each energy had a search for lower electronic states. rev-vdW-DF2's also tested for a magnet, and the other methods have spin only where it found one. Each layer is the lowest that was found with every copy whole and touching the slab, and with no atom of the slab over about 1.8 Å from its site. It has to repeat with the cell, so an order that doesn't fit is missed. Copies may not come within bonding distance, of about 1.25 single bonds, except by metal, Si or B atoms, or as bare P. Nothing here tests a layer against breaking up, or against a compound of the film.", "known_errors": ["Against 9 binding energies of H, O and small molecules on Ru, Rh and Ir, derived from measurements, the mean absolute error was 0.33 eV (29% of the mean size) in rev-vdW-DF2, 0.49 (43%) in r²SCAN+rVV10, 0.33 (29%) in optB88-vdW and 0.29 (25%) in RPBE. In rev-vdW-DF2, all of them were too strong. RPBE's error is mostly that of NH₃ and two alkanes, which it binds too weakly or not at all. In rev-vdW-DF2, 7 differences between them of over 0.2 eV (0.61 on average) were 25% off, and 100% had the right sign. So rev-vdW-DF2 missed our pass mark (0.2 eV and 25%, with differences under 50% off and 85% right in sign). Trends between faces are barely tested. No measured case had a halogen, a precursor or a large ligand, or was on Mo or a compound.", "Against the 7 densest layers seen in vacuum on Ru and Rh, the mean absolute error was 0.10 of a layer (17% of the mean size) in rev-vdW-DF2, 0.14 (23%) in r²SCAN+rVV10, 0.10 (17%) in optB88-vdW and 0.08 (14%) in RPBE. Ours end where one more molecule binds by under 30 kT, partly at assumed temperatures, and Cl's and Br's were 56% and 31% too dense in rev-vdW-DF2, though slow sticking may limit the measured ones. Against 2 measured falls of binding with coverage on Ru, the mean absolute error was 0.18 eV (41% of the mean size) in rev-vdW-DF2, 0.15 (34%) in r²SCAN+rVV10, 0.18 (40%) in optB88-vdW and 0.07 (16%) in RPBE. So rev-vdW-DF2 met our pass mark (20% in the layers, and 0.2 eV and 50% in the falls). No measured case was of a large ligand, or on Mo or a compound.", "For 42 random fragments and faces, a search twice as long from another seed differed by 0.010 eV a copy on average over 216 counts (4% of their mean change with coverage), and 0.24 at worst, where no atom of the slab had moved by over 0.8 Å. Where one had, it was 0.037 eV a copy on average over 69 counts (11% of their mean change with coverage), and 0.23 at worst.", "In 54 random cases with no spin in the narrower cells, VASP's r²SCAN+rVV10 gave the changes in a copy's mean energy with coverage within 0.011 eV of this program's on average (2.4% of their mean size), and 0.05 eV at worst."], "search": "At each count the learned potential PET-MAD began 80 to 96 relaxations, of ordered and random arrangements and of changes to the lowest. Another learned potential also ranked the lowest, with short anneals. DFT relaxed up to 5 of each count, and a lower one may exist.", "reaction": "3 CH4(g) → CH2CHCH2* + 3.5 H2(g)", "how_to_read": "A further copy's energy is the mean for those added since the row before. Structures have z from the clean slab's highest atom, and leave out H. Distances between copies leave out H.", "clean_face_in_rev-vdW-DF2": {"sides_Å": [[10.84, 0.0], [-5.42, 9.39]], "repeats_of_its_smallest_cell": 16, "work_function_eV": 5.3, "highest_atoms_Å": "Ru 0.01 1.56 -2.06; Ru -1.35 3.91 -2.06; Ru -2.70 6.26 -2.06; Ru -4.06 8.60 -2.06; Ru 2.72 1.56 -2.06; Ru 1.36 3.91 -2.06; Ru 0.01 6.26 -2.06; Ru -1.35 8.60 -2.06; Ru 5.43 1.56 -2.06; Ru 4.07 3.91 -2.06; Ru 2.72 6.26 -2.06; Ru 1.36 8.60 -2.06; Ru 8.14 1.56 -2.06; Ru 6.78 3.91 -2.06; Ru 5.43 6.26 -2.06; Ru 4.07 8.60 -2.06; Ru 1.36 0.78 0.00; Ru 0.00 3.13 0.00; Ru -1.35 5.48 0.00; Ru -2.71 7.82 0.00; Ru 4.07 0.78 0.00; Ru 2.71 3.13 0.00; Ru 1.36 5.48 0.00; Ru 0.00 7.82 0.00; Ru 6.78 0.78 0.00; Ru 5.42 3.13 0.00; Ru 4.07 5.48 0.00; Ru 2.71 7.82 0.00; Ru 9.49 0.78 0.00; Ru 8.13 3.13 0.00; Ru 6.78 5.48 0.00; Ru 5.42 7.82 0.00"}, "layers": [{"copies": 1, "per_nm²": 1.0, "each_further_copy_eV": {"rev-vdW-DF2": 1.6, "r²SCAN+rVV10": 1.67, "optB88-vdW": 1.77, "RPBE": 3.03, "range": "1.43 eV, 71% of their mean size (0.17 eV without RPBE)", "signs": "agree"}, "in_rev-vdW-DF2": {"copies_by_their_bonds": {"C to 1 Ru; C to 3 Ru (×2)": 1}, "bonds_to_the_slab_Å": {"C–Ru": "2.12 to 2.48"}, "mean_bader_charge_e": -0.41, "work_function_eV": 4.55, "largest_move_of_a_slab_atom_Å": 0.05, "structure_Å": "C -1.35 7.17 1.83; C -2.54 7.94 2.15; C -2.60 9.35 1.83"}}, {"copies": 2, "per_nm²": 2.0, "each_further_copy_eV": {"rev-vdW-DF2": 1.76, "r²SCAN+rVV10": 1.91, "optB88-vdW": 1.76, "RPBE": 3.03, "range": "1.27 eV, 60% of their mean size (0.15 eV without RPBE)", "signs": "agree"}, "mean_of_all_copies_eV": {"rev-vdW-DF2": 1.68, "r²SCAN+rVV10": 1.79, "optB88-vdW": 1.77, "RPBE": 3.03}, "in_rev-vdW-DF2": {"copies_by_their_bonds": {"C to 1 Ru; C to 2 Ru (×2)": 1, "C to 1 Ru (×3)": 1}, "bonds_to_the_slab_Å": {"C–Ru": "2.16 to 2.53"}, "to_the_nearest_other_copy_Å": "4.12", "mean_bader_charge_e": -0.37, "work_function_eV": 4.2, "largest_move_of_a_slab_atom_Å": 0.09, "structure_Å": "C -0.20 0.43 1.92; C -1.36 1.26 2.15; C -1.34 2.70 1.89; C 4.18 5.44 2.20; C 5.37 4.64 2.05; C 5.43 3.21 2.20"}}, {"copies": 3, "per_nm²": 2.9, "each_further_copy_eV": {"rev-vdW-DF2": 1.86, "r²SCAN+rVV10": 2.01, "optB88-vdW": 1.87, "RPBE": 3.24, "range": "1.38 eV, 61% of their mean size (0.15 eV without RPBE)", "signs": "agree"}, "mean_of_all_copies_eV": {"rev-vdW-DF2": 1.74, "r²SCAN+rVV10": 1.86, "optB88-vdW": 1.8, "RPBE": 3.1}, "in_rev-vdW-DF2": {"copies_by_their_bonds": {"C to 1 Ru (×3)": 2, "C to 1 Ru; C to 2 Ru (×2)": 1}, "bonds_to_the_slab_Å": {"C–Ru": "2.17 to 2.53"}, "to_the_nearest_other_copy_Å": "3.66 to 4.07", "mean_bader_charge_e": -0.39, "work_function_eV": 3.92, "largest_move_of_a_slab_atom_Å": 0.08, "structure_Å": "C -2.78 7.95 2.21; C -2.68 9.38 2.04; C -1.48 10.16 2.22; C 2.57 7.93 2.22; C 1.44 7.07 2.05; C 1.43 5.64 2.21; C 9.77 2.19 1.92; C 8.50 2.89 2.15; C 8.36 4.31 1.91"}}, {"copies": 4, "per_nm²": 3.9, "each_further_copy_eV": {"rev-vdW-DF2": 1.9, "r²SCAN+rVV10": 1.99, "optB88-vdW": 1.98, "RPBE": 3.63, "range": "1.73 eV, 73% of their mean size (0.09 eV without RPBE)", "signs": "agree"}, "mean_of_all_copies_eV": {"rev-vdW-DF2": 1.78, "r²SCAN+rVV10": 1.9, "optB88-vdW": 1.85, "RPBE": 3.23}, "in_rev-vdW-DF2": {"copies_by_their_bonds": {"C to 1 Ru (×3)": 2, "C to 1 Ru (×2); C to 2 Ru; H to 1 Ru": 1, "C to 1 Ru (×2); C to 2 Ru": 1}, "bonds_to_the_slab_Å": {"C–Ru": "2.15 to 2.45", "H–Ru": "2.01"}, "to_the_nearest_other_copy_Å": "3.35 to 3.36", "mean_bader_charge_e": -0.42, "work_function_eV": 3.78, "largest_move_of_a_slab_atom_Å": 0.09, "structure_Å": "C 7.40 1.50 2.06; C 6.07 0.96 2.14; C 4.87 1.77 1.89; C 0.00 3.20 2.23; C 1.16 2.38 2.06; C 1.16 0.94 2.17; C -0.90 6.84 1.90; C -2.10 7.63 2.14; C -3.43 7.08 2.01; C 2.87 7.66 2.17; C 2.89 6.22 2.06; C 4.06 5.40 2.24"}}, {"copies": 5, "per_nm²": 4.9, "each_further_copy_eV": {"rev-vdW-DF2": 3.88, "r²SCAN+rVV10": 4.13, "optB88-vdW": 3.81, "RPBE": 5.46, "range": "1.65 eV, 38% of their mean size (0.32 eV without RPBE)", "signs": "agree"}, "mean_of_all_copies_eV": {"rev-vdW-DF2": 2.2, "r²SCAN+rVV10": 2.34, "optB88-vdW": 2.24, "RPBE": 3.68}, "in_rev-vdW-DF2": {"copies_by_their_bonds": {"C to 1 Ru (×3)": 2, "C to 1 Ru": 1, "C to 1 Ru (×2); C to 2 Ru; H to 1 Ru": 1, "C to 1 Ru; C to 2 Ru (×2); H to 1 Ru": 1}, "bonds_to_the_slab_Å": {"C–Ru": "2.16 to 2.54", "H–Ru": "1.94 to 2.00"}, "to_the_nearest_other_copy_Å": "3.18 to 3.41", "mean_bader_charge_e": -0.38, "work_function_eV": 3.91, "largest_move_of_a_slab_atom_Å": 0.1, "structure_Å": "C 8.25 4.92 3.91; C 8.29 5.58 2.74; C 7.16 6.23 2.06; C 0.20 7.67 2.27; C -1.02 8.39 2.13; C -1.20 9.82 2.18; C 0.02 3.08 2.21; C 1.07 2.09 2.15; C 0.81 0.68 2.18; C 7.40 1.15 2.09; C 7.00 2.52 1.88; C 5.78 3.20 2.20; C 3.81 7.46 1.93; C 3.83 6.00 2.14; C 2.72 5.14 1.88"}}, {"copies": 6, "per_nm²": 5.9, "each_further_copy_eV": {"rev-vdW-DF2": 4.48, "r²SCAN+rVV10": 4.76, "optB88-vdW": 4.47, "RPBE": 6.03, "range": "1.56 eV, 32% of their mean size (0.29 eV without RPBE)", "signs": "agree"}, "mean_of_all_copies_eV": {"rev-vdW-DF2": 2.58, "r²SCAN+rVV10": 2.74, "optB88-vdW": 2.61, "RPBE": 4.07}, "in_rev-vdW-DF2": {"copies_by_their_bonds": {"C to 1 Ru (×3)": 3, "C to 2 Ru; H to 1 Ru": 1, "C to 1 Ru (×2); C to 2 Ru; H to 1 Ru": 1, "C to 3 Ru; H to 1 Ru (×2)": 1}, "bonds_to_the_slab_Å": {"C–Ru": "2.15 to 2.45", "H–Ru": "1.89 to 1.93"}, "to_the_nearest_other_copy_Å": "2.89 to 3.16", "mean_bader_charge_e": -0.36, "work_function_eV": 3.87, "largest_move_of_a_slab_atom_Å": 0.13, "structure_Å": "C 6.59 0.21 2.28; C 7.61 1.19 2.23; C 9.03 0.90 2.17; C -4.23 5.13 2.18; C -2.90 4.69 1.95; C -1.77 5.55 2.14; C 3.23 2.96 4.39; C 3.69 2.39 3.26; C 4.03 3.09 1.99; C -1.76 8.70 1.79; C -3.15 8.53 2.12; C -4.01 9.71 2.11; C 0.36 3.43 2.15; C 1.26 4.59 2.19; C 1.09 6.00 2.23; C 4.77 7.00 4.20; C 4.09 6.48 3.17; C 4.13 6.98 1.75"}}, {"copies": 7, "per_nm²": 6.9, "each_further_copy_eV": {"rev-vdW-DF2": 4.73, "r²SCAN+rVV10": 5.21, "optB88-vdW": 4.46, "RPBE": 5.33, "range": "0.87 eV, 18% of their mean size (0.75 eV without RPBE)", "signs": "agree"}, "mean_of_all_copies_eV": {"rev-vdW-DF2": 2.88, "r²SCAN+rVV10": 3.1, "optB88-vdW": 2.88, "RPBE": 4.25}, "in_rev-vdW-DF2": {"copies_by_their_bonds": {"C to 1 Ru": 3, "C to 2 Ru; H to 1 Ru": 1, "C to 3 Ru; H to 1 Ru (×2)": 1, "C to 1 Ru (×2); C to 2 Ru; H to 1 Ru": 1, "C to 1 Ru; C to 2 Ru (×2); H to 1 Ru": 1}, "bonds_to_the_slab_Å": {"C–Ru": "2.12 to 2.45", "H–Ru": "1.87 to 1.99"}, "to_the_nearest_other_copy_Å": "3.05 to 3.37", "mean_bader_charge_e": -0.32, "work_function_eV": 4.12, "largest_move_of_a_slab_atom_Å": 0.13, "structure_Å": "C 6.04 -1.32 2.26; C 5.34 -0.63 3.35; C 4.91 -1.19 4.49; C -2.87 5.52 4.39; C -2.30 4.81 3.39; C -1.33 5.26 2.38; C 1.68 3.96 1.82; C 2.34 3.79 3.14; C 1.75 3.24 4.22; C 8.55 0.78 4.31; C 9.43 0.52 3.33; C 9.88 1.41 2.25; C 3.97 7.07 1.76; C 3.63 6.60 3.12; C 4.47 6.46 4.16; C 2.38 -1.62 2.07; C 1.85 -0.28 2.13; C 2.67 0.86 1.89; C 6.91 2.17 1.81; C 5.71 2.94 2.10; C 5.69 4.36 1.87"}}], "denser_layers": "With 8 copies PET-MAD's relaxations left no such layer: two copies came within bonding distance (29 starts); a copy rose out of contact with the slab (3 starts). DFT didn't try that count. So the last row is where the search ended, and a real layer may saturate before or after it.", "whether_the_methods_agree_on_further_copies": {"margin_eV": 0.05, "on_each_member's_sign": {"agree": 7, "disagree": 0}, "on_each_pair's_order": {"agree": 17, "disagree": 2, "too_close_to_tell": 2}}, "run_times": ["a search for a fragment's layers with the learned potential PET-MAD (136 atoms): 3,846 s on 16 vCPUs (AMD EPYC).", "anneals by molecular dynamics, and relaxations with a learned potential, and not DFT, 7 runs (72 to 120 atoms): 94 to 129 s each on one shared H100.", "relaxations with a learned potential, and not DFT, 7 runs (72 to 120 atoms): 1 to 2 s each on one shared H100.", "rev-vdW-DF2 relaxation of a slab in our DFT code, 31 runs (64 to 120 atoms): 29 to 328 s each on 16 vCPUs (AMD EPYC, Intel Xeon).", "rev-vdW-DF2 single point on a slab in our DFT code, with a search for lower electronic states, 9 runs (64 to 120 atoms): 18 to 359 s each on 16 vCPUs (AMD EPYC).", "r²SCAN+rVV10 single point on a slab in our DFT code, with a search for lower electronic states, 8 runs (64 to 120 atoms): 115 to 191 s each on 16 vCPUs (AMD EPYC).", "optB88-vdW single point on a slab in our DFT code, with a search for lower electronic states, 8 runs (64 to 120 atoms): 35 to 90 s each on 16 vCPUs (AMD EPYC).", "RPBE single point on a slab in our DFT code, with a search for lower electronic states, 8 runs (64 to 120 atoms): 31 to 57 s each on 16 vCPUs (AMD EPYC)."]}